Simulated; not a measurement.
{"material": "amorphous Si₇₇Zr₁₅B₈ oxynitride with 55% N", "family": "silicate glasses and oxynitrides", "design": {"base": "Si", "second": "B", "second_percent": 8, "third": "Zr", "third_percent": 15, "fourth": null, "fourth_percent": 0, "nitrogen": 55}, "nominal_atomic_percent": {"B": 3.15, "N": 33.32, "O": 27.26, "Si": 30.35, "Zr": 5.91}, "method": "One cell of this glass, which learned potentials quenched from the melt and DFT then relaxed. One cell's values scatter about the glass's. Springs kept the hot anions from pairing. So fast a quench leaves more disorder than a real glass has, and the composition may really crystallise or unmix. VASP then calculated the cells in r²SCAN+rVV10 at one k-point, without spin. A cell counts as relaxed if no force is over 0.15 eV/Å. A learned potential proposes how the ions follow a strain or a field, and directions in which it slides are pinned. That can leave one cell's modulus a fifth too high. The moduli are Voigt's averages, an upper bound. Neighbours are counted within 1.32 times the cation's usual distance to its three nearest anions, and their means are over the cations. The mean bond length averages each kind of bond's median. The formation energy is from the elements' crystals and molecules, whose runs had their own cutoff and k-meshes, with no correction. The electrons' responses are plain r²SCAN's. The spectrum is of independent electrons on a finer mesh, with the empty bands raised by HSE06's shift. Tauc's line is fitted where α is 30,000 to 200,000 per cm, and no gap is given where it ends well below the cells' lowest transitions. The index is at 633 nm, from ε∞ in a finite field, with that spectrum's dispersion.", "check_against_measurements": {"summary": "Against measurements on dense films and bulk glasses of oxides and oxynitrides, this method's mean error, and its root-mean-square error in a change, were: density 1% low and 5% (45 cases); Young's modulus 18% low and 21% (29 cases); index 1% high and 3% (34 cases); dielectric constant κ 3% low and 37% (76 cases); Tauc gap 13% low and 23% (31 cases, and 1 with no value). Over amorphous materials of all sorts, they were 1% high and 2% for 50 bond lengths, and 1% high and 13% for 53 coordination numbers. No formation energy or thermal conductivity was compared.", "properties": {"density": {"bar": "met", "least_change_taken_as_resolved": "12%"}, "Young's modulus": {"bar": "missed, with an error in a change of 21% (23% among films), against a bar of 11% and 64% for predicting no change", "least_change_taken_as_resolved": "26%"}, "refractive index": {"bar": "missed, with an error in a change of 4.1% among films, against a bar of 3.5% and 19% for predicting no change", "least_change_taken_as_resolved": "7%"}, "dielectric constant κ": {"bar": "missed, with an error in a change of 37% (45% among films), against a bar of 15% and 90% for predicting no change", "least_change_taken_as_resolved": "45%"}, "Tauc gap": {"bar": "missed, with an error in a change of 23%, against a bar of 9% and 39% for predicting no change", "least_change_taken_as_resolved": "26%"}, "mean bond length": {"bar": "missed, with an error in a change of 2.7% among films, against a bar of 2% and 22% for predicting no change", "least_change_taken_as_resolved": "4%"}, "mean coordination number": {"bar": "missed, with an error in a change of 13% (15% among films), against a bar of 10% and 69% for predicting no change", "least_change_taken_as_resolved": "17%"}}}, "caution": "Some of these results are doubtful; see the notes after them.", "atoms_in_the_cell": {"B": 3, "N": 33, "O": 27, "Si": 30, "Zr": 6}, "density_g_per_cm3": 3.25, "youngs_modulus_gpa": 144.698, "mean_coordination": 4.231, "mean_bond_length_angstrom": 1.799, "formation_energy_ev_per_atom": -1.891, "static_dielectric_constant": 8.887, "refractive_index": 1.93, "tauc_gap_ev": 3.398, "bulk_modulus_gpa": 107.452, "shear_modulus_gpa": 56.719, "electronic_dielectric_constant": 3.604, "hse06_gap_between_levels_at_gamma_ev": 3.681, "failures": [], "structure_from_the_learned_potential": {"cubic_cell_side_angstrom": 10.58, "positions_angstrom": {"B": [[10.039, 3.76, 4.919], [0.176, 9.112, 1.232], [8.24, 6.144, 1.145]], "N": [[7.56, 9.394, 3.191], [6.015, 2.78, 6.922], [9.275, 2.614, 1.001], [5.62, 7.361, 3.167], [4.935, 10.225, 3.657], [0.319, 5.022, 1.3], [1.232, 9.176, 0.172], [8.006, 9.335, 9.106], [6.265, 8.333, 0.602], [7.676, 1.469, 3.109], [3.757, 0.911, 6.145], [8.102, 6.317, 10.275], [8.208, 1.624, 7.855], [2.264, 6.051, 3.129], [7.265, 3.793, 4.668], [1.361, 1.999, 0.981], [10.129, 0.464, 9.963], [10.239, 4.666, 5.972], [2.504, 8.725, 4.118], [5.604, 10.529, 9.056], [5.435, 5.495, 0.411], [4.107, 3.758, 5.707], [8.239, 4.228, 8.308], [5.982, 7.565, 8.841], [10.485, 9.984, 4.861], [0.717, 7.349, 5.337], [9.64, 3.751, 3.535], [2.089, 6.547, 0.442], [9.572, 2.265, 5.338], [9.197, 6.836, 7.564], [5.445, 4.778, 2.913], [5.242, 9.155, 6.48], [8.089, 7.083, 2.219]], "O": [[3.824, 2.197, 8.288], [2.087, 9.448, 6.587], [1.004, 1.59, 3.696], [2.786, 0.251, 2.357], [6.097, 2.568, 9.456], [3.5, 8.472, 1.6], [8.218, 4.86, 1.723], [10.559, 9.055, 8.284], [0.195, 2.806, 9.179], [3.314, 8.422, 9.382], [0.325, 7.811, 2.201], [0.009, 5.449, 9.258], [5.811, 5.547, 5.771], [3.825, 3.596, 1.421], [0.2, 10.244, 2.153], [7.669, 0.495, 0.572], [3.41, 6.589, 5.463], [3.981, 5.823, 7.728], [3.84, 1.556, 0.035], [8.814, 6.846, 4.815], [6.46, 2.81, 1.258], [2.249, 3.993, 10.059], [8.419, 9.266, 6.598], [6.447, 0.563, 5.277], [9.395, 8.972, 0.794], [1.078, 1.348, 6.423], [1.971, 0.291, 8.617]], "Si": [[10.522, 1.998, 10.546], [2.581, 8.184, 0.187], [1.218, 9.024, 5.273], [9.914, 6.367, 5.993], [4.327, 2.433, 6.771], [1.314, 0.862, 2.277], [0.209, 1.072, 5.015], [6.361, 6.708, 10.278], [9.055, 8.534, 7.898], [4.876, 1.46, 9.386], [5.435, 4.045, 1.391], [6.664, 0.149, 3.669], [8.962, 5.681, 8.889], [6.312, 9.089, 9.643], [6.769, 8.2, 2.229], [4.174, 5.385, 6.215], [3.5, 9.517, 2.944], [9.654, 4.049, 1.891], [1.166, 6.386, 1.919], [1.181, 5.177, 10.35], [8.787, 10.138, 10.419], [7.764, 1.877, 1.42], [8.343, 2.668, 4.131], [2.223, 7.025, 4.459], [2.817, 2.775, 0.442], [0.774, 10.02, 9.344], [4.862, 10.339, 5.411], [2.32, 0.426, 7.023], [5.946, 3.868, 5.623], [7.132, 2.906, 8.241]], "Zr": [[4.25, 6.278, 2.149], [9.756, 2.955, 7.495], [9.356, 8.459, 3.605], [7.053, 10.552, 7.294], [4.32, 7.855, 7.756], [6.993, 5.795, 3.707]]}}, "structure_relaxed_by_dft": {"cubic_cell_side_angstrom": 10.578, "positions_angstrom": {"B": [[10.058, 3.771, 4.909], [0.175, 9.107, 1.233], [8.244, 6.149, 1.15]], "N": [[7.555, 9.407, 3.193], [6.004, 2.804, 6.917], [9.261, 2.618, 0.992], [5.616, 7.374, 3.177], [4.938, 10.22, 3.654], [0.309, 5.019, 1.287], [1.231, 9.164, 0.178], [8.001, 9.331, 9.096], [6.262, 8.332, 0.598], [7.672, 1.481, 3.101], [3.756, 0.918, 6.144], [8.1, 6.303, 10.274], [8.206, 1.615, 7.827], [2.245, 6.039, 3.148], [7.269, 3.808, 4.662], [1.357, 1.991, 0.986], [10.12, 0.46, 9.958], [10.256, 4.668, 5.968], [2.495, 8.727, 4.116], [5.601, 10.528, 9.049], [5.436, 5.503, 0.432], [4.09, 3.767, 5.692], [8.246, 4.216, 8.298], [5.97, 7.568, 8.838], [10.482, 9.986, 4.879], [0.736, 7.351, 5.369], [9.656, 3.747, 3.532], [2.094, 6.535, 0.449], [9.57, 2.257, 5.336], [9.189, 6.826, 7.557], [5.445, 4.769, 2.927], [5.251, 9.167, 6.486], [8.08, 7.096, 2.215]], "O": [[3.815, 2.192, 8.278], [2.101, 9.46, 6.599], [1.035, 1.577, 3.719], [2.797, 0.244, 2.344], [6.093, 2.567, 9.437], [3.502, 8.455, 1.6], [8.21, 4.868, 1.747], [10.562, 9.042, 8.287], [0.193, 2.808, 9.183], [3.314, 8.41, 9.375], [0.318, 7.798, 2.198], [0.018, 5.452, 9.244], [5.808, 5.556, 5.777], [3.819, 3.596, 1.422], [0.203, 10.237, 2.166], [7.657, 0.493, 0.568], [3.433, 6.609, 5.453], [3.957, 5.822, 7.724], [3.842, 1.553, 0.032], [8.841, 6.844, 4.799], [6.444, 2.805, 1.247], [2.249, 3.982, 10.05], [8.436, 9.253, 6.591], [6.449, 0.574, 5.279], [9.386, 8.974, 0.801], [1.086, 1.364, 6.437], [1.971, 0.29, 8.634]], "Si": [[10.515, 1.993, 10.547], [2.582, 8.175, 0.187], [1.223, 9.03, 5.291], [9.926, 6.366, 5.994], [4.323, 2.445, 6.759], [1.324, 0.859, 2.286], [0.211, 1.075, 5.029], [6.354, 6.706, 10.271], [9.056, 8.517, 7.903], [4.874, 1.455, 9.378], [5.428, 4.047, 1.396], [6.656, 0.165, 3.668], [8.958, 5.673, 8.885], [6.298, 9.09, 9.643], [6.764, 8.211, 2.227], [4.166, 5.382, 6.206], [3.504, 9.509, 2.943], [9.644, 4.048, 1.889], [1.163, 6.372, 1.923], [1.185, 5.174, 10.342], [8.776, 10.133, 10.415], [7.753, 1.88, 1.411], [8.344, 2.674, 4.133], [2.22, 7.03, 4.467], [2.814, 2.767, 0.443], [0.772, 10.012, 9.35], [4.857, 10.343, 5.409], [2.332, 0.441, 7.043], [5.945, 3.878, 5.611], [7.134, 2.902, 8.224]], "Zr": [[4.25, 6.26, 2.187], [9.767, 2.942, 7.486], [9.356, 8.489, 3.594], [7.072, 10.532, 7.288], [4.313, 7.849, 7.738], [7.005, 5.809, 3.712]]}}, "notes_on_the_results": {"known_limit": "Over the 6 cells of amorphous Si₇₇Zr₁₅B₈ oxynitride with 55% N, 2 of the 18 B atoms have only two neighbours. The learned potential's fast quench often leaves such atoms, so boron's coordination here, and the properties that depend on it, needn't be a real glass's."}, "run_times": ["melt and quench on the learned potential PET-MAD-S 1.6 (with VASP's single points, to correct its pressure), 6 runs (99 atoms): 5,395 to 7,620 s each on 4 vCPUs (AMD EPYC).", "r²SCAN+rVV10 relaxation in VASP, 6 runs (99 atoms): 202 to 501 s each on 16 vCPUs (AMD EPYC).", "r²SCAN response to a field in VASP, 4 runs (99 atoms): 1,159 to 1,798 s each on 16 vCPUs (AMD EPYC).", "r²SCAN+rVV10 force constants in VASP, 4 runs (99 atoms): 342 to 737 s each on 16 vCPUs (AMD EPYC, Intel Xeon).", "r²SCAN+rVV10 elastic constants in VASP, 5 runs (99 atoms): 531 to 1,674 s each on 16 vCPUs (AMD EPYC).", "HSE06 levels in VASP, 4 runs (99 atoms): 86 to 184 s each on 16 vCPUs (AMD EPYC).", "r²SCAN optical spectrum in VASP, 4 runs (99 atoms): 532 to 585 s each on 16 vCPUs (AMD EPYC).", "r²SCAN+rVV10 elastic constants in VASP, with no result: 894 s on 16 vCPUs (AMD EPYC)."]}